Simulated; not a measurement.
{"title": "Selective deposition: binding and first reactions of MoCl₅ [molybdenum pentachloride] on wurtzite CoO(0001) with 5.7 bridging OH per nm² (a model of cobalt's native oxide)", "notation": "A star marks what is bound to the surface.", "series": [{"series": "Selective deposition: MoCl₅ [molybdenum pentachloride] on each surface", "what_changes": "the surface"}, {"series": "Selective deposition: each precursor on wurtzite CoO(0001) with 5.7 bridging OH per nm² (a model of cobalt's native oxide)", "what_changes": "the precursor"}], "method": {"slab": "The slab was cut from the bulk crystal, with 3 bilayers, an OH across each pair of top Co, and H on half of its back's O, so that every Co is Co(II) with four bonds. The whole slab was relaxed, and its lowest bilayer then held. An anneal with a learned potential moved half of the OH to other pairs, which r²SCAN+rVV10 found lower. Its moments are opposed, in the lowest collinear order that a search found, and its lattice is kept hexagonal. For this record DFT relaxed all but the 40 held atoms of the slab's 120 (Co₄₈H₁₆O₅₆), in a periodic cell of 12.74 by 12.74 Å at 120° (1.40 nm²) that is 27.5 Å high.", "dft": "Plane-wave PAW DFT in our DFT code, with a cutoff of 540 eV (around which the plane waves fade out), the Γ point alone, Gaussian smearing of 0.01 eV and a dipole correction. Each gas is one molecule in a box, at the same cutoff. Structures were converged on r²SCAN+rVV10's own forces, to 0.03 eV/Å unless a doubt says otherwise, by our optimiser, in which a learned potential only chooses the next point. Each energy is then a single point with a search for lower electronic states, magnetic ones included. That search keeps the slab's magnetic order. The values in HSE06-D3(BJ), optB88-vdW and rev-vdW-DF2 are such single points on r²SCAN+rVV10's structures, and not those methods' own minima or saddles. ωB97M-V was run only where r²SCAN+rVV10 gives the slab a gap of over 1.2 eV in all the states concerned.", "search_for_poses": "Poses of the whole molecule were proposed by the learned potential PET-MAD-S 1.6.0, the learned potential PET-OMat-S 1.0.0 and another learned potential, from 288 starts and by brief heating. DFT relaxed 7 of the lowest. The bound state is the lowest that stayed whole, of those and of the reactions' own starts, and a lower one may exist.", "search_for_reactions": "The sorts of reaction were chosen by rule, from the molecule's groups and the face's sites. Each was searched with the potential PET-MAD (PET-MAD-S 1.6, learned from r²SCAN without spin), with D3(BJ) added, from many docked starts at a few sites of each kind and from the lowest poses, by climbing from half-made bonds and by driving them. A second search with a learned potential proposed further paths. DFT followed the likeliest paths of the likeliest sorts, going by their tops and by how firmly their products are held. A product is its own path's, and a lower one may lie at another site. No barrier was searched for between the gas, the bound state and a path's own start. A lower path, or another reaction altogether, may exist.", "warnings": "The optimiser's points go through the program's interface for dynamics, which can warn of a trajectory's energy whenever the search jumps to an unrelated structure. A real change of electronic state at a given structure shows against its single point, and is then listed as a doubt.", "states": "All of these are r²SCAN+rVV10's, unless a key names another method. An atom's number is its place in the cell, and a bonded neighbour is any atom within about 1.3 times the sum of the covalent radii, which at a saddle can be a mere contact. An imaginary wavenumber is from DFT's curvature along a direction that the optimiser's model gave, so its size is a lower limit. Atoms' moments are Hirshfeld's. A slab's gap and edges are those of the whole thin slab at its k-points, surface states and underside included, so they aren't the material's own. Where a molecule has no bound empty level, its LUMO is a state of its box. The dipole is the whole cell's, and is positive where its positive end is on top. Lists of vibrations hold the other atoms still, and so can give a smaller imaginary one. Positions are those of the molecule and the atoms that hold it, with the vacuum along +z."}, "known_errors": ["This method's transition states missed our check against measurements: r²SCAN+rVV10 put 18 of 19, mostly of small molecules on silicon and metals, lower against the gas than experiments do, and was off by 0.38 eV on average (76% of their mean size, or 3.7 decades in a rate at 250 °C), and rev-vdW-DF2 by 0.30 eV (59%). A second check judged r²SCAN+rVV10's mean errors by pass marks that we fixed beforehand. Its measurements are mostly of small molecules, and its desorptions mostly of weakly bound ones, near 200 K. The 55 free-energy barriers to desorption from metals were 22% off, mostly too high, which passes, but is no better than guessing one value for all (rev-vdW-DF2 was 30% off, mostly too low, and misses). Without Au and Ag r²SCAN+rVV10's error is 32%, which would miss. The 31 on bare oxides and graphite were 18% off, which passes (rev-vdW-DF2 was 29% off, and misses). The 20 prefactors of desorption were 1.5 decades off, mostly too high, which only just passes, but is no better than guessing one value for all. The 16 free-energy barriers to a first reaction on metals were 26% off, mostly too low, which misses (rev-vdW-DF2 was 26% off, mostly too low, and misses). The 14 free-energy barriers to a layer's decomposition on metals were 51% off, mostly too high, which misses, and is no better than guessing one value for all (rev-vdW-DF2 was 50% off, and misses). The worst was four times too high, in a perfect layer that left its fragments no free site, and 3 more layers gave no value. The 10 chances that a precursor reacts at a collision were 4.2 decades off, too high in 8, which misses, and is no better than guessing one value for all (rev-vdW-DF2 was 4.0 decades off, too high in 8, and misses). About half of those references are our estimates from the dose that saturates a face, whereas the calculation is for its best site. The 12 chances that H₂ or CH₄ reacts at a collision with a metal were 1.6 decades off, too high in 12, which passes (rev-vdW-DF2 was 1.0 decades off, too high in 10, and passes). The 43 full layers' densities were 27% off, which misses. On metals the outcome was right for 42 of 43 molecules that react on heating, and 18 of 27 that leave whole, which misses. Another 5 of its slowest cases hadn't ended. No rate was checked for a precursor of Mo, Ru or Hf, on a native oxide, or for any precursor on a layer.", "In r²SCAN+rVV10, 39 bound states moved by 0.02 eV on average (1% of the binding), and by 0.2 eV at most. The tops of 34 fastest reactions moved by 0.11 eV (11% of the barrier): four were lower by 0.1 to 0.5 eV, and three were higher, the worst by 0.8 and 1.2 eV. Once a slower reaction's top fell by 0.5 eV, which made it the fastest. Both searches share their potentials and their rules for sites, so they can miss the same path.", "Four cases with cobalt's spin, three of them on its oxide, were repeated in VASP as r²SCAN+rVV10 single points. Of their 14 energies, 12 agree within 0.03 eV (by 1% of their mean size, on average). The other two are 0.4 and 1.1 eV higher in VASP (32% and 24%), which kept another spin in the first, and probably another electronic state in the second. Two repeats on the metal didn't finish.", "Outside the rates, energies are electronic ones, extrapolated to no smearing, with no zero-point, thermal or entropy terms and no spin–orbit coupling. They hold for this slab and coverage, and the slab's size wasn't varied for this case.", "The face is one ideal slab, without steps, defects or impurities other than any that its description names, and it carries one such molecule in each cell.", "These are calculated steps on ideal slabs, and no forecast of whether or where a film grows, even where the methods agree. A rule that we built on such steps called 22 of 50 published cases of selective deposition rightly (44%), where always saying “no selectivity” gets 25.", "On the cobalt oxide, rev-vdW-DF2 and optB88-vdW nearly close the slab's gap (to 0.1 and 0.2 eV, against 0.9 in r²SCAN+rVV10 and 2.6 in HSE06-D3(BJ)), so their values there deserve less trust. For two layers' loss by heat they put the products 0.4 to 1.1 eV (18 to 36%) below r²SCAN+rVV10's, where HSE06-D3(BJ) put them 0.3 eV above."], "doubts": ["A real native oxide is disordered, has the metal beneath it, and is closer to Co(OH)₂ and rock-salt CoO, whose Co has six bonds. Wurtzite stands in for those because a rock-salt slab had several orbital states within about 0.1 eV, between which repeated runs differed. No Hubbard U is applied to Co.", "Some of these results are doubtful; see the notes after them."], "binding": {"value": {"quantity": "adsorption energy, which is negative where it binds. With its sign turned it's the barrier to desorption, if none lies in the way of adsorption", "eV": {"r²SCAN+rVV10": -4.48, "HSE06-D3(BJ)": -4.67, "optB88-vdW": -4.3, "rev-vdW-DF2": -4.07}, "agreement": "The slab's 4 methods with dispersion agree on the sign, and span 0.60 eV, or 13% of r²SCAN+rVV10's value."}, "relaxed_poses_above_the_lowest_in_r²SCAN+rVV10_eV": "0.00, 0.00, 0.21, 0.80, 1.18, 1.19, 1.20. These are the relaxations' own energies, before any search for a lower magnetic state.", "held_by": "1 bond between its Mo and the face's O, 2 bonds between its Cl and the face's Co and 2 hydrogen bonds between its Cl and the face's H", "shortest_distances_Å": {"its Mo to the face's O": 1.74, "its Cl to the face's Co": 2.29, "its Cl to the face's H": 2.28}, "its_most_stretched_bond": "Mo–Cl, by 17%", "states": {"the surface alone": {"bonded_neighbours_Å": {"Co91": "O76 1.93, O71 1.95, O75 1.96, O117 1.99", "O117": "H118 0.96, Co95 1.99, Co91 1.99"}, "bader_charges_e": {"Co91": 1.27, "O117": -1.24}, "moments_muB": {"cell": 0.0, "Co88": 2.56, "Co85": -2.56, "Co86": 2.56, "Co87": -2.56}, "gap_eV": {"r²SCAN+rVV10": 0.94, "HSE06-D3(BJ)": 2.61}, "band_edges_from_the_vacuum_eV": {"r²SCAN+rVV10": {"highest_filled": -4.19, "lowest_empty": -3.25}, "HSE06-D3(BJ)": {"highest_filled": -5.26, "lowest_empty": -2.65}}, "dipole_e_Å": -0.71}, "the free molecule": {"bonded_neighbours_Å": {"Mo121": "Cl126 2.22, Cl125 2.24, Cl122 2.24, Cl124 2.31, Cl123 2.31", "Cl124": "Mo121 2.31"}, "bader_charges_e": {"Mo121": 2.08, "Cl124": -0.46}, "moments_muB": {"molecule": 1.0, "Mo121": 0.79}, "homo_lumo_gap_eV": {"r²SCAN+rVV10": 0.49, "HSE06-D3(BJ)": 1.66}}, "the bound molecule": {"bonded_neighbours_Å": {"Co91": "O71 1.94, O75 1.94, O76 1.95, Cl124 2.29", "O117": "Mo121 1.74, Co96 1.88", "Mo121": "O117 1.74, Cl123 2.31, Cl125 2.32, Cl122 2.33, Cl126 2.60, Cl124 2.65", "Cl124": "Co91 2.29, Mo121 2.65"}, "bader_charges_e": {"Co91": 1.23, "O117": -0.95, "Mo121": 2.19, "Cl124": -0.65, "sum over the atoms from the gas": -0.72}, "moments_muB": {"cell": 1.0, "Co85": -2.63, "Co88": 2.63, "Co86": 2.62, "Co87": -2.61}, "gap_eV": {"r²SCAN+rVV10": 0.56, "HSE06-D3(BJ)": 1.58}, "dipole_e_Å": -1.51}}, "vibrations": {"method": "r²SCAN+rVV10, harmonic, with imaginary wavenumbers written as negative", "moving_atoms": "H2Cl5MoO2", "zero_point_energy_less_the_reactants_eV": 0.04, "wavenumbers_per_cm": [3572, 3124, 1620, 920, 858, 681, 541, 373, 364, 358, 345, 313, 296, 254, 248, 208, 202, 184, 173, 143, 136, 125, 121, 113, 98, 77, 61, 43, 31, 26]}, "positions_Å": "O71 1.58 6.40 12.34; O75 4.82 6.42 12.24; O76 3.21 9.12 12.19; Co91 3.21 7.29 12.88; Co95 6.39 7.42 12.80; Co96 4.75 10.15 12.77; O117 4.82 9.90 14.63; Mo121 5.07 9.12 16.16; Cl122 5.36 7.41 17.72; Cl123 6.66 10.57 17.00; Cl124 3.32 7.38 15.17; Cl125 3.32 10.12 17.31; Cl126 7.01 7.87 14.98"}, "reactions": [{"sort": "scission of its Mo–Cl bond", "equation": "MoCl₅ → MoCl₄* + Cl*", "outcome": "All the structures that it had calculated, on any proposed path, were then linked to their near neighbours. The top that is given is the highest structure on the lowest such chain from the whole molecule to a product of this sort, perhaps at another site. That product lies at about -4.4 eV in r²SCAN+rVV10, but the products that are given are the first search's. Any doubts or notes on a saddle or a path are the first search's. The product has a lower form, which a learned potential found and DFT relaxed, and the way to it wasn't calculated. The reaction energy is that form's.", "doubts": ["Its top is the highest structure on the lowest way through all that DFT's search calculated, and may be no true saddle.", "Some of these results are doubtful; see the notes after them."], "values": [{"quantity": "barrier, from the bound molecule to the approximate top", "eV": {"r²SCAN+rVV10": 0.19, "HSE06-D3(BJ)": 0.21, "optB88-vdW": 0.2, "rev-vdW-DF2": 0.21}, "agreement": "The slab's 4 methods with dispersion span 0.02 eV, or 11% of r²SCAN+rVV10's value."}, {"quantity": "energy of the approximate top, from the reactants apart", "eV": {"r²SCAN+rVV10": -4.29, "HSE06-D3(BJ)": -4.46, "optB88-vdW": -4.1, "rev-vdW-DF2": -3.86}, "agreement": "The slab's 4 methods with dispersion agree on the sign, and span 0.60 eV, or 14% of r²SCAN+rVV10's value."}, {"quantity": "reaction energy with all the products on the surface, from the reactants apart", "eV": {"r²SCAN+rVV10": -4.38, "HSE06-D3(BJ)": -3.93, "optB88-vdW": -4.11, "rev-vdW-DF2": -3.93}, "agreement": "The slab's 4 methods with dispersion agree on the sign, and span 0.45 eV, or 10% of r²SCAN+rVV10's value."}], "notes": ["In the potential, 1 of the 21 paths that were found reached the product with no saddle."], "states": [{"state": "the approximate top", "lengths_Å": {"Mo121–O117": 1.72, "Cl124–Co91": 2.25, "Mo121–Cl124": 3.57, "O117–Co91": 3.59}, "bonded_neighbours_Å": {"Co91": "O71 1.93, O75 1.95, O76 1.97, Cl124 2.25", "O117": "Mo121 1.72, Co96 1.89", "Mo121": "O117 1.72, Cl122 2.29, Cl123 2.29, Cl125 2.31, Cl126 2.58", "Cl124": "Co91 2.25"}, "bader_charges_e": {"Co91": 1.23, "O117": -0.94, "Mo121": 2.16, "Cl124": -0.7}, "moments_muB": {"cell": 1.0, "Co87": -2.63, "Co85": -2.63, "Co88": 2.63, "Co86": 2.62}, "gap_eV": {"r²SCAN+rVV10": 0.2, "HSE06-D3(BJ)": 1.1}, "dipole_e_Å": -1.26}, {"state": "the settled product", "bonded_neighbours_Å": {"Co94": "O74 1.95, O78 1.96, O79 1.96, Cl122 2.35", "O113": "Mo121 1.76, Co89 2.00", "Mo121": "O113 1.76, Cl123 2.29, Cl125 2.35, Cl124 2.43, Cl126 2.45", "Cl122": "Co94 2.35, Co83 2.42"}, "bader_charges_e": {"Co94": 1.24, "O113": -0.97, "Mo121": 2.0, "Cl122": -0.67}, "moments_muB": {"cell": -1.52, "Co88": 2.65, "Co86": 2.63, "Co85": -2.63, "Co87": -2.62}, "gap_eV": {"r²SCAN+rVV10": 0.01, "HSE06-D3(BJ)": 0.22}, "dipole_e_Å": -1.16}], "vibrations_at_its_top": {"method": "r²SCAN+rVV10, harmonic, with imaginary wavenumbers written as negative", "moving_atoms": "H2Cl5MoO2", "zero_point_energy_less_the_reactants_eV": 0.02, "wavenumbers_per_cm": [3684, 3226, 1540, 906, 883, 620, 507, 405, 372, 355, 342, 317, 253, 231, 208, 205, 196, 176, 147, 128, 122, 113, 93, 81, 78, 60, 45, 30, 22, -42]}, "positions_Å": {"the approximate top": "O71 1.54 6.35 12.27; O75 4.78 6.46 12.28; O76 3.21 9.12 12.17; Co91 3.12 7.28 12.89; Co95 6.38 7.43 12.84; Co96 4.73 10.14 12.74; O117 4.85 9.91 14.62; Mo121 5.36 9.48 16.20; Cl122 5.07 7.70 17.61; Cl123 7.11 10.85 16.73; Cl124 2.60 7.52 15.07; Cl125 3.80 10.77 17.31; Cl126 7.06 7.92 15.04", "the settled product": "O71 1.64 6.38 12.36; O75 4.79 6.22 12.02; O76 3.15 9.07 12.00; Co83 3.18 18.36 13.00; Co88 -1.61 9.99 13.12; Co91 3.29 7.29 12.72; Co92 1.70 10.02 12.99; Co93 3.07 12.89 12.86; Co94 8.04 4.77 12.83; Co95 6.15 7.42 12.82; O113 -0.98 13.40 14.41; O117 4.66 7.59 14.19; H118 4.47 8.37 14.73; Mo121 0.08 12.94 15.74; Cl122 2.79 16.68 14.70; Cl123 -1.17 12.14 17.49; Cl124 2.44 13.15 15.21; Cl125 0.24 15.04 16.78; Cl126 0.16 10.61 14.97"}, "notes_on_the_results": {"doubts": ["By the path's start, Co85–O105, Co86–O107, Co87–O109 and Co88–O111 formed, and O113–H114 parted too. The energies include that.", "The program warned of the electronic state or energy of the settled product (changed order)."]}}], "other_sorts_that_were_searched": [{"sort": "exchange of its Cl with the face's O–H", "equation": "O–H* + MoCl₅ → O–MoCl₄* + HCl", "outcome": "The potential ranked it behind those above, so DFT didn't follow it."}], "rates": {"about": "Rates are by transition-state theory, from each named method's energies on r²SCAN+rVV10's structures, with a value for each temperature. The spread is the range of the methods' logarithms. rev-vdW-DF2 and optB88-vdW are close kin, so their agreement shows little. Gases are ideal, with their translation, rigid rotation, symmetry number and spin. Calculated vibrations are r²SCAN+rVV10's harmonic ones, of the whole molecule and of the surface's light atoms that it engages. A small imaginary one counts as real, and any under 50 cm⁻¹ is raised to that. Every site is taken to cover 0.2 nm², to match the calculated one, to ignore its neighbours and to trap each molecule that strikes it while it's empty. Desorption follows from that by detailed balance. “At once” marks a constant over kT/h, about 10¹³ s⁻¹, where this theory fails and no spread is given. A reaction's rate is how fast an unreacted site is converted for good, if that were its only reaction. A product can fall back until its by-product leaves, or until a further step uses it up, which is assumed to take a second. Only the time that a site spends unreacted is counted, so a rate can exceed that step's. The rate includes the wait for a molecule, so it can't exceed the collisions, and methods that all reach that limit may still differ on the barrier. Tunnelling, other conformers and a weakly bound molecule's free gliding are left out, so the spread isn't the whole error. These are single steps on an ideal face, and not rates of growth.", "celsius": [150, 250, 350, 450], "gas_pressure_Pa": 10, "log10_collisions_with_a_site_per_second": [4.2, 4.1, 4.1, 4.1], "the_whole_molecule": {"vibrations": "calculated", "entropy_of_adsorption_J_per_mol_K_at_250_C_and_1_bar": -184, "desorption": {"log10_prefactor_per_second_at_250_C": 17.5, "arrhenius_activation_energy_eV_at_250_C": {"r²SCAN+rVV10": 4.37, "rev-vdW-DF2": 3.95, "optB88-vdW": 4.18, "HSE06-D3(BJ)": 4.56}, "log10_rate_constant_per_second": {"r²SCAN+rVV10": [-34.5, -24.5, -17.8, -12.9], "rev-vdW-DF2": [-29.6, -20.5, -14.4, -10.1], "optB88-vdW": [-32.3, -22.8, -16.3, -11.7], "HSE06-D3(BJ)": [-36.7, -26.4, -19.3, -14.3], "spread": [7.1, 5.9, 4.9, 4.2]}}, "log10_share_of_sites_taken_if_it_did_not_react": {"r²SCAN+rVV10": [0.0, 0.0, 0.0, 0.0], "rev-vdW-DF2": [0.0, 0.0, 0.0, 0.0], "optB88-vdW": [0.0, 0.0, 0.0, 0.0], "HSE06-D3(BJ)": [0.0, 0.0, 0.0, 0.0], "spread": [0.0, 0.0, 0.0, 0.0]}}, "reactions": [{"equation": "MoCl₅ → MoCl₄* + Cl*", "note": "An approximate top stands in for its transition state, so its rate is rough. By r²SCAN+rVV10 at 150 °C its product mostly falls back, so its rate rests on the assumed further step, and would be higher if that is quicker.", "vibrations": "calculated", "over_its_transition_state_from_the_bound_molecule": {"log10_prefactor_per_second_at_250_C": 13.2, "arrhenius_activation_energy_eV_at_250_C": {"r²SCAN+rVV10": 0.19, "rev-vdW-DF2": 0.21, "optB88-vdW": 0.2, "HSE06-D3(BJ)": 0.22}, "log10_rate_constant_per_second": {"r²SCAN+rVV10": [10.9, 11.3, 11.6, 11.8], "rev-vdW-DF2": [10.7, 11.1, 11.5, 11.7], "optB88-vdW": [10.8, 11.2, 11.5, 11.8], "HSE06-D3(BJ)": [10.6, 11.1, 11.4, 11.7], "spread": [0.3, 0.2, 0.2, 0.1]}}, "log10_reverse_rate_constant_per_second": {"r²SCAN+rVV10": [11.8, 12.0, 12.2, 12.3], "rev-vdW-DF2": [12.1, 12.3, 12.4, 12.5], "optB88-vdW": [12.7, 12.8, 12.8, 12.9], "HSE06-D3(BJ)": ["at once", "at once", "at once", "at once"]}, "log10_rate_of_first_reaching_its_product_per_site_per_second": {"r²SCAN+rVV10": [4.2, 4.1, 4.1, 4.1], "rev-vdW-DF2": [4.2, 4.1, 4.1, 4.1], "optB88-vdW": [4.2, 4.1, 4.1, 4.1], "HSE06-D3(BJ)": [4.0, 4.1, 4.1, 4.1], "spread": [0.2, 0.0, 0.0, 0.0]}, "log10_rate_per_site_per_second": {"r²SCAN+rVV10": [-0.9, -0.7, -0.6, -0.5], "rev-vdW-DF2": [-1.4, -1.1, -0.9, -0.8], "optB88-vdW": [-2.0, -1.6, -1.3, -1.1], "HSE06-D3(BJ)": [-8.6, -6.9, -5.8, -5.0], "spread": [7.7, 6.2, 5.2, 4.5]}}]}, "notes_on_the_results": {"doubts": ["The face has rearranged under the bound molecule, in that 3 of its Co–O and 1 of its O–H bonds parted. The binding includes that, and no barrier to it was searched for."]}, "run_times": ["placing of the adsorbate's starts, by geometry alone: 4 s on 4 vCPUs (AMD EPYC).", "relaxations with a learned potential, and not DFT, 2 runs (126 atoms): 2 to 33 s each on one shared H100.", "anneals by molecular dynamics, and relaxations with a learned potential, and not DFT, 2 runs (126 atoms): 40 to 71 s each on one shared H100.", "search for poses with the learned potential PET-MAD-S 1.6.0 and D3 (126 atoms): 953 s on 16 vCPUs (Intel Xeon).", "search for poses with the learned potential PET-OMat-S 1.0.0 and D3 (126 atoms): 638 s on 16 vCPUs (Intel Xeon).", "r²SCAN+rVV10 relaxation in our DFT code, with the learned potential PET-MAD choosing the steps (120 atoms): 504 s on 16 vCPUs (AMD EPYC).", "r²SCAN+rVV10 single point in our DFT code, with a search for lower electronic states, 11 runs (120 to 126 atoms): 195 to 1,101 s each on 16 vCPUs (AMD EPYC, Intel Xeon).", "r²SCAN+rVV10 relaxation of a molecule in our DFT code, with the learned potential PET-MAD choosing the steps (6 atoms): 104 s on 8 vCPUs (AMD EPYC).", "r²SCAN+rVV10 single point of a molecule in our DFT code, with a search for lower electronic states (6 atoms): 59 s on 8 vCPUs (AMD EPYC).", "r²SCAN+rVV10 relaxation in our DFT code, with the learned potential PET-MAD, given Zn for Co, choosing the steps, 10 runs (120 to 126 atoms): 41 to 145 s each on one H200.", "r²SCAN+rVV10 relaxation in our DFT code, with the learned potential PET-MAD, given Zn for Co, choosing the steps, 2 runs (120 atoms): 96 to 136 s each on one H100.", "search for the step's paths with the learned potential PET-MAD and D3(BJ), 2 runs (126 atoms): 3,187 to 6,285 s each on 16 vCPUs (AMD EPYC, Intel Xeon).", "first guesses at the step's saddles with the learned potential PET-MAD and D3(BJ), 2 runs (126 atoms): 334 to 367 s each on 16 vCPUs (Intel Xeon).", "searches for saddles and their ends with a learned potential, and not DFT, 6 runs (126 atoms): 42 to 513 s each on one shared H100.", "turning groups about their bonds, with no energies, 2 runs: 4 s each on 4 vCPUs (AMD EPYC).", "checks of the proposed structures with the learned potential PET-MAD and D3(BJ), 2 runs (126 atoms): 323 to 1,063 s each on 8 vCPUs (AMD EPYC, Intel Xeon).", "r²SCAN+rVV10 search for saddles and their ends in our DFT code, with the learned potential PET-MAD, given Zn for Co, choosing the steps, 6 runs (126 atoms): 114 to 4,114 s each on one H200.", "rev-vdW-DF2 single point in our DFT code, with a search for lower electronic states, 4 runs (120 to 126 atoms): 169 to 309 s each on 16 vCPUs (AMD EPYC).", "optB88-vdW single point in our DFT code, with a search for lower electronic states, 4 runs (120 to 126 atoms): 186 to 608 s each on 16 vCPUs (AMD EPYC).", "HSE06-D3(BJ) single point in our DFT code, with a search for lower electronic states, 3 runs (120 to 126 atoms): 43 to 74 s each on one H200.", "rev-vdW-DF2 single point of a molecule in our DFT code, with a search for lower electronic states (6 atoms): 35 s on 8 vCPUs (AMD EPYC).", "optB88-vdW single point of a molecule in our DFT code, with a search for lower electronic states (6 atoms): 36 s on 8 vCPUs (AMD EPYC).", "HSE06-D3(BJ) single point of a molecule in our DFT code, with a search for lower electronic states (6 atoms): 16 s on one H200.", "rev-vdW-DF2 single points on 3 structures in our DFT code, with a search for lower electronic states (126 atoms): 920 s on 16 vCPUs (AMD EPYC).", "optB88-vdW single points on 3 structures in our DFT code, with a search for lower electronic states (126 atoms): 1,617 s on 16 vCPUs (AMD EPYC).", "HSE06-D3(BJ) single points on 3 structures in our DFT code, with a search for lower electronic states (126 atoms): 158 s on one H200.", "r²SCAN+rVV10 force constants by finite differences in our DFT code, 6 runs (120 to 126 atoms): 1,197 to 4,133 s each on 16 vCPUs (AMD EPYC).", "r²SCAN+rVV10 force constants by finite differences in our DFT code (6 atoms): 446 s on 8 vCPUs (AMD EPYC).", "r²SCAN+rVV10 single point in our DFT code, with a search for lower electronic states (120 atoms): 1,048 s on 32 vCPUs (Intel Xeon).", "HSE06-D3(BJ) single point in our DFT code, with a search for lower electronic states (126 atoms): 1,883 s on 16 vCPUs (AMD EPYC)."]}